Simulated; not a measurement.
{"formula": "CsYCdSe3", "space_group": "Cmcm", "property": "point defect", "of": {"defect": "N on Se's site", "site": ["Se", "4c", 0, 0.9407, 0.25]}, "method": {"name": "HSE06 supercell at one k-point, with the atoms held where r²SCAN+rVV10 left them after a search in PBEsol, and corrected for its size", "program": "VASP 6.6.1, with our DFT code for the band gap and the permittivities, and pydefect 0.10.1 for the correction", "known_error": "Only two deep acceptors' levels were checked, which were 0.06 and 0.13 eV deeper than measured; it binds localised holes less deeply than our study in r²SCAN, by up to 2 eV in the widest gaps."}, "notes": ["Charges from +3 to −1 were calculated, in a supercell of 48 atoms whose images lie 10.2 Å apart. There, at one mean-value k-point, away from Γ, VASP relaxed 19 defect structures with PBEsol, and then, with r²SCAN+rVV10, the best at each charge that the defect held. A relaxation stops, often at its first step in the second functional, once it is predicted to gain under 4 meV more in the first or 8 meV in the second, and that gain is counted. One that runs out of steps may have up to 50 meV left. The size correction (after Kumagai and Oba) uses a static permittivity of 7.0 to 13.3 by axis. Of two sites it is on the one that is lowest at a charge of −1, by 0.12 eV in PBEsol. Its other charges were started only there, and on another site its levels may differ.", "The remaining notes are on the crystal's structure and ground state.", "The gap in r²SCAN+rVV10 is typically 20 to 30% too narrow, by our tests."], "caution": "Some of these results are doubtful; see the notes after them.", "structure": {"cell": {"a": 4.247, "b": 15.82, "c": 11.094}, "sites": [["Cs", "4c", 0, 0.2571, 0.25], ["Y", "4a", 0, 0, 0], ["Cd", "4c", 0, 0.5431, 0.25], ["Se", "4c", 0, 0.9407, 0.25], ["Se", "8f", 0, 0.379, 0.5444]], "relaxed_in": "r²SCAN+rVV10", "starting_structure": "a measured one from the Crystallography Open Database"}, "values": {"host_band_gap_eV": 3.14, "stable_charges": null, "transition_levels": [{"charges": "+3/+2", "above_valence_band_eV": 0.01, "below_conduction_band_eV": 3.13}, {"charges": "+2/0", "above_valence_band_eV": null, "below_conduction_band_eV": null}, {"charges": "0/-1", "above_valence_band_eV": 0.5, "below_conduction_band_eV": 2.64}]}, "ground_state": {"method": "r²SCAN+rVV10", "program": "our DFT code", "energy_above_hull_meV_per_atom": 0, "magnetic_order": "none"}, "notes_on_the_results": {"notes": ["VASP then ran HSE06 on four of the defect's structures and on the perfect cell, with the atoms held. Those are the states that were stable in r²SCAN or might become so, and the hybrid hasn't tested any other charge. The valence-band top is the perfect cell's highest level, moved by r²SCAN's step from its k-point to the true top, and the gap of 3.1 eV is HSE06's by our DFT code.", "As the Fermi level rises through the gap, the defect's charge seems to go from +3 to +2, then 0, then −1. (+3/+2) lies 0.01 eV above the valence-band top and 3.13 eV below the conduction-band bottom. (+2/0) isn't settled: at a charge of +1, a further electron may well be held like the one before it, but this method can't show by how much. Whatever that state's energy, the charges +2 and 0 cross 0.16 eV above the valence-band top and 2.98 eV below the conduction-band bottom. The charge of 0 may not be stable at all, since the state at a charge of +1 may lie lower. (0/−1) lies 0.50 eV above the valence-band top and 2.64 eV below the conduction-band bottom.", "Counting from the valence-band top, the study from r²SCAN+rVV10's energies, in the same gap, has (0/−1) at 0.57 eV. That study's energy at a charge of 0 isn't plain r²SCAN's, whose self-interaction tends to spread a carrier. The trapped hole's energy is taken from its orbital, as calculated in the same structure without that carrier.", "At a charge of −1, it has 2 Y at 2.25 Å and 2 Cd at 2.32 Å, where Se had 2 Cd at 2.67 Å, 2 Y at 2.93 Å and 2 Cs at 3.60 Å (of which 2 Cs are now 3.99 to 4.02 Å away), and lies 0.6 Å off the site. At a charge of 0, with one unpaired electron and 77% of the atoms' spin on one N, it has 2 Cd at 2.29 Å and 2 Y at 2.44 Å, where Se had 2 Cd at 2.67 Å, 2 Y at 2.93 Å and 2 Cs at 3.60 Å (of which 2 Cs are now 4.18 to 4.21 Å away), and lies 0.8 Å off the site. At a charge of +2, with one unpaired electron and 67% of the atoms' spin on one N, it has 1 Se at 1.85 Å, 1 Y at 2.24 Å, 1 Cd at 2.31 Å and 1 Cs at 3.50 Å, where Se had 2 Cd at 2.67 Å, 2 Y at 2.93 Å and 2 Cs at 3.60 Å (of which 1 Cs is now 4.57 Å away, 1 Y is now 4.93 Å away and 1 Cd is now 4.28 Å away), and lies 2.0 Å off the site. At a charge of +3, it has 2 Se at 1.98 Å, 1 Cd at 2.22 Å and 1 Y at 2.23 Å, where Se had 2 Cd at 2.67 Å, 2 Y at 2.93 Å and 2 Cs at 3.60 Å (of which 2 Cs are now 4.36 to 5.42 Å away, 1 Y is now 5.02 Å away and 1 Cd is now 4.18 Å away), and lies 2.3 Å off the site.", "With self-interaction taken out, the study in r²SCAN traps a hole 0.57 eV from the valence-band top, at a charge of 0. Methods can differ by half an eV or more on such a carrier, even on one structure.", "That near the valence-band top, and at so high a charge, (+3/+2) may not lie in the gap at all, given the error of the correction for the cell's size.", "At a charge of +2 and +3 it has moved so far that it is really an interstitial beside a vacancy. Only the nearest neighbours are listed, so longer bonds may be left out.", "No starting structure put a second hole into the first one's distortion, so a state with two may lie lower than any here, which would deepen its level or add one.", "HSE06 often makes so wide a gap too narrow, by a few tenths of an eV or, in the widest, by over 2 eV, so levels may lie further from one edge or both than is given, and one just inside the true gap may be missed."]}, "run_times": {"this_property": ["Our DFT code, r²SCAN single point, 2 runs (12 atoms): 15 s (24 k-points) and 19 s (120 k-points) on 4 vCPUs (AMD EPYC).", "Our DFT code, r²SCAN single point with band energies (12 atoms, 24 k-points, bands at 49 k-points): 9 s on 16 vCPUs (Intel Xeon).", "Our DFT code, r²SCAN single point with band energies (12 atoms, 24 k-points, bands at 8 k-points): 12 s on 4 vCPUs (AMD EPYC).", "Our DFT code, HSE06 single point with band energies (12 atoms, 24 k-points, bands at 1 k-point): 77 s on 16 vCPUs (AMD EPYC).", "Our DFT code, r²SCAN single point with band energies (12 atoms, 81 k-points, bands at 4 k-points): 21 s on 4 vCPUs (Intel Xeon).", "Our DFT code, r²SCAN DFPT Γ-point phonons, permittivity and Born charges with their ground state (12 atoms, 40 k-points, further k-points of its own for the field's response): 59 s on 16 vCPUs (AMD EPYC).", "pydefect, finite-size charge corrections, 34 runs: 2 to 4 s each on 4 vCPUs, summing to 87 s.", "Its runs, timed or not, include those on the perfect crystal, and the semilocal search for the defect's structures."]}}